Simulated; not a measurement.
{"formula": "IrF4", "space_group": "Fdd2", "property": "band gap", "method": {"name": "HSE06, without phonons or spin–orbit coupling", "program": "The DFT code (and the DFT code for the ground state's spin–orbit coupling)", "known_error": "In our one test on a magnet of a 4d or 5d metal HSE06's gap was about 2 eV wider than the measured one, and in 44 magnetic insulators of 3d metals it missed by 0.7 eV on average."}, "notes": ["The least direct gap is taken within one spin.", "HSE06's band edges were sought on its k-mesh, at points where the ground state's bands lie at or near their edges, and where its own levels pointed to a narrower gap. So a place that symmetry doesn't fix is usually taken from those bands, and is only rough.", "HSE06 with spin–orbit coupling isn't set up here for magnets.", "Spin–orbit coupling, which is left out, may change this gap.", "An atomic sphere holds only a third to three quarters of a 4d or 5d ion's spin.", "Coordinates of k are in the reciprocal axes of the conventional cell.", "The remaining notes are on the crystal's structure and ground state.", "The ground state's two gaps alone don't show whether spin–orbit coupling has inverted the bands.", "The magnetic orders were compared without spin–orbit coupling, which is strong on Ir, and can change which is lowest.", "r²SCAN can choose the wrong magnetic order, or give one to a crystal that really has none."], "values": {"band_gap_eV": 1.81, "gap_type": "indirect", "valence_top_at": "near k = (0.91, 0, 0)", "conduction_bottom_at": "Γ", "least_direct_gap_eV": 1.92, "least_direct_gap_at": "Γ", "band_gap_with_spin_orbit_eV": null, "sizes_of_the_largest_moments_within_atomic_spheres_μB": {"Ir": 0.48, "F": 0.1}}, "structure": {"cell": {"a": 9.23, "b": 9.689, "c": 5.731}, "sites": [["Ir", "8a", 0, 0, 0], ["F", "16b", 0.1249, 0.1686, 0.9963], ["F", "16b", 0.1231, 0.4192, 0.7172]], "relaxed_in": "r²SCAN", "starting_structure": "a calculated one from the Materials Project"}, "ground_state": {"method": "r²SCAN", "program": "The DFT code, and the DFT code for spin–orbit coupling, in r²SCAN's locally collinear form", "energy_above_hull_meV_per_atom": 0, "band_gap_eV": 0.36, "band_gap_with_spin_orbit_eV": 0.33, "magnetic_order": "ferromagnetic"}, "notes_on_the_results": {"notes": ["Both edges belong to the minority spin.", "The remaining notes are on the crystal's structure and ground state.", "The two runs' gaps are 0.33 eV with the coupling and 0.38 eV without it. The gap with the coupling is given as it stands, so its difference from the ground state's own gap includes the change of PAW data.", "With spin–orbit coupling, Ir's spin density can point many ways within each atom, and r²SCAN has no unique form for that. The run with it takes the locally collinear form, which follows the spin's direction at each point. The gap and Ir's spin can depend strongly on that choice, and on the code. The projected form, which is the DFT code's default and takes only the spin along one axis, tends to give narrower gaps, and the multicollinear form wider ones. None is known to be the most accurate."]}, "run_times": {"this_property": ["HSE06 single point with band energies (10 atoms, 63 k-points, bands at 4 k-points, spin-polarised): 97 s on 16 vCPUs (AMD EPYC)."]}}